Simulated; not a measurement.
{"formula": "HfCo4In", "space_group": "F-43m", "property": "magnetic ground state among collinear orders", "method": {"name": "r²SCAN", "program": "dft", "known_error": "On metals of V to Ni other than oxides and halides in our tests, it told rightly whether a magnet has a net moment or is an antiferromagnet in 82 of 96, made strong magnets' net moments 14% too large on average, and gave moments to 13 of 22 that have no magnetic order. Its competing phases and elements may have used any of our builds. Put on one zero, their energies agreed within 0.13 meV per atom in nine of ten, but about one magnetic run in fifty ended in another state."}, "notes": ["The moments are spins alone, and a site's is that within a sphere whose radius is about 0.4 of its atom's shortest bond.", "The values with spin–orbit coupling rest on a further run, with no atom moved and the spins started along c. All the others leave it out.", "Moments that are too large can reverse the polarisation's sign, as they do in iron.", "r²SCAN puts the magnetic metals Cr, Fe and Co too low in energy beside many of their compounds, so one that has been made can seem unstable, most of all where that element is among its competing phases.", "In our tests r²SCAN made most magnetic metals' net moments too large, a few by over half. A weak moment can be several times too large, and even a large one may not be real."], "caution": "Some of these results are doubtful; see the notes after them.", "values": {"magnetic_order": "ferromagnetic", "kind_of_order_is_decided_in_this_method": true, "net_moment_μB_per_formula_unit": 6.4, "magnetisation_T": 0.9, "site_moments_μB": {"Hf": -0.31, "Co": 1.82}, "spin_polarisation_at_fermi_level_percent": -43, "with_spin_orbit": {"sizes_of_spin_moments_μB": {"Hf": 0.32, "Co": 1.82}, "net_spin_moment_μB_per_formula_unit": 6.38}, "without_it_on_the_same_k_points": {"sizes_of_spin_moments_μB": {"Hf": 0.32, "Co": 1.82}, "net_spin_moment_μB_per_formula_unit": 6.39}, "list_of_orders": [{"order": "parallel spins", "energy_meV_per_magnetic_atom": 0}, {"order": "spins opposed in none of the Co–Co pairs at 2.42 Å and half at 2.47 Å", "energy_meV_per_magnetic_atom": 51}, {"order": "spins opposed in none of the Co–Co pairs at 2.42 Å and 2/3 at 2.47 Å", "energy_meV_per_magnetic_atom": 68}, {"order": "spins opposed in half of the Co–Co pairs at 2.42 Å and none at 2.47 Å", "energy_meV_per_magnetic_atom": 75}]}, "structure": {"cell": {"a": 6.916}, "sites": [["Hf", "4a", 0, 0, 0], ["Co", "16e", 0.6262, 0.6262, 0.6262], ["In", "4c", 0.25, 0.25, 0.25]], "relaxed_in": "r²SCAN", "starting_structure": "a calculated one from the Alexandria database"}, "ground_state": {"method": "r²SCAN", "program": "dft", "energy_above_hull_meV_per_atom": 39}, "notes_on_the_results": {"notes": ["By their coarse meshes of k-points, the list's energies can be several meV off.", "The polarisation is averaged over about 0.1 eV, and is negative since it favours the minority spin.", "The opposed moments on Hf are too small to count in the order's name, and over 0.5 μB they would make it ferrimagnetic.", "This is the lowest state found from nine collinear starts. The list's distances and energies, per Co, are from rougher runs with fewer k-points, on the structure relaxed from parallel spins. With the two compared states relaxed and with the full k-points, the best other state lies 42 meV per Co higher. The list leaves out further states, from +129 up."]}}